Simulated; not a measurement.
{"material": "amorphous Zn₆₂W₂₀Ge₁₈ oxide", "nominal_atomic_percent": {"Ge": 6.98, "O": 61.24, "W": 7.75, "Zn": 24.03}, "how_its_cells_were_made": "The learned potential PET-MAD-S 1.6 cooled 6 melts of about 101 atoms (starting temperature 2200 to 2700 K) at 47 to 59 K/ps, with its pressure corrected to DFT's, to 45% of their starting temperature, and then to 300 K in a few ps. VASP, in r²SCAN+rVV10 without spin, then relaxed each glass's atoms and volume at 0 K. Springs kept the hot anions from pairing. So fast a quench leaves more disorder than a real glass has, and the composition may really crystallise or unmix.", "cell": "Number 4 of 6. One cell's values scatter about the glass's.", "atoms_in_the_cell": {"Ge": 7, "O": 63, "W": 8, "Zn": 25}, "structure": {"method": "A learned potential's quench, last relaxed in r²SCAN+rVV10 by our DFT code.", "cubic_cell_side_angstrom": 11.117, "positions_angstrom": {"Ge": [[3.76, 10.38, 6.74], [10.41, 1.85, 2.19], [2.88, 1.23, 4.61], [0.8, 10.59, 3.51], [3.02, 3.81, 10.43], [3.56, 5.77, 3.36], [2.88, 6.27, 6.8]], "O": [[8.49, 4.53, 3.85], [1.55, 1.05, 10.41], [0.55, 0.53, 2.06], [4.45, 7.04, 6.85], [6.74, 2.91, 8.39], [6.39, 6.09, 4.97], [10.15, 2.83, 9.45], [7.85, 5.49, 7.13], [5.88, 5.88, 9.16], [2.75, 7.62, 1.06], [3.23, 5.59, 10.58], [8.14, 7.36, 2.61], [2.33, 7.1, 8.45], [4.27, 8.22, 9.94], [10.75, 8.67, 8.45], [10.39, 5.5, 7.91], [9.26, 7.0, 5.36], [0.75, 6.64, 10.53], [4.52, 0.41, 10.07], [3.54, 9.31, 5.4], [5.73, 3.1, 6.01], [8.76, 2.85, 6.48], [2.25, 4.81, 7.49], [4.4, 3.5, 9.39], [4.85, 4.62, 3.02], [3.25, 2.96, 0.82], [2.47, 2.92, 4.63], [1.31, 2.12, 7.58], [3.42, 5.42, 5.13], [10.69, 0.37, 8.57], [9.0, 5.01, 1.1], [1.36, 0.33, 4.94], [5.46, 9.59, 1.9], [0.15, 4.3, 5.23], [3.38, 10.59, 0.78], [7.25, 1.12, 4.96], [6.24, 3.86, 0.22], [0.15, 3.32, 2.04], [7.23, 7.99, 7.5], [9.18, 7.53, 10.21], [1.55, 8.97, 10.22], [9.77, 1.62, 3.8], [9.9, 10.07, 10.8], [5.26, 9.87, 7.56], [6.72, 8.63, 4.96], [1.4, 3.63, 9.84], [9.22, 1.74, 0.9], [1.46, 7.22, 6.04], [2.08, 5.41, 2.56], [5.61, 1.39, 1.54], [10.71, 6.17, 3.01], [3.93, 0.86, 6.01], [2.47, 10.24, 7.92], [3.32, 0.79, 3.02], [10.89, 8.19, 1.18], [8.17, 4.56, 9.66], [1.81, 9.25, 3.05], [3.92, 7.48, 3.49], [6.81, 10.73, 10.82], [8.3, 10.24, 2.48], [10.49, 9.75, 3.98], [8.83, 10.21, 6.08], [7.1, 0.58, 7.57]], "W": [[0.5, 1.78, 9.11], [6.18, 4.18, 9.57], [10.65, 8.51, 10.43], [2.75, 7.38, 10.39], [7.61, 6.88, 6.04], [5.25, 11.01, 0.69], [7.1, 2.04, 6.45], [9.03, 5.77, 2.68]], "Zn": [[8.5, 11.03, 0.7], [4.93, 7.91, 5.14], [9.05, 3.46, 11.05], [2.12, 8.24, 4.59], [9.7, 3.27, 4.8], [2.39, 1.23, 1.32], [2.71, 10.61, 9.9], [5.25, 4.53, 4.98], [8.8, 6.28, 8.89], [1.39, 8.65, 7.74], [0.87, 5.35, 8.98], [7.02, 9.86, 6.53], [8.9, 11.02, 4.34], [9.68, 8.82, 2.5], [5.94, 0.13, 8.93], [9.93, 10.13, 7.5], [0.94, 6.61, 1.51], [10.88, 6.03, 6.06], [9.22, 3.9, 8.04], [5.4, 7.72, 8.4], [3.51, 9.08, 2.16], [1.67, 3.48, 6.28], [6.92, 9.0, 3.07], [1.16, 3.97, 3.52], [5.0, 3.28, 1.63]]}}, "density": {"method": "The volume that VASP's r²SCAN+rVV10 gave after the learned potential's quench.", "known_error": "It was 4% from the measured density (root mean square) in 45 oxide glasses and dense films.", "g_per_cm3": 5.59}, "thermal_conductivity": {"method": "Calculated by the harmonic theory of Allen and Feldman, in r²SCAN+rVV10 without spin, by our plane-wave PAW DFT code. That relaxed the cell's atoms again at its volume, to 0.003 eV/Å, and found its force constants by perturbation theory, at 500 eV and Γ. They were interpolated to 4×4×4 wavevectors, with the long-ranged forces of the Born charges. A mode's diffusivity sums its couplings to the others by the heat flux, and we gave that sum's delta function a Gaussian's standard deviation of 0.96 meV, which is four spacings of the lower half of the modes. The modes have Bose–Einstein statistics, and the structure is frozen at every temperature. Anharmonicity, the long free paths of sound waves, any electrons' heat and a film's interfaces are left out.", "known_error": "It usually reads low, and it failed its check on films. For about 55 bulk oxide glasses at room temperature, it gave a median 0.8 of the measured value, and 0.65 to 1.1 for eight in ten. About a quarter of those were measured as diffusivities, which we multiplied by our own heat capacities. For 19 oxide and nitride films the median was 0.8 too, but that range was 0.5 to 1.6, and it predicted the changes between one laboratory's films no better than assuming none. In–Zn and In–Ga–Zn oxides read 0.45 to 0.75, and no oxide of Hf or Zr could be checked. Other temperatures are nearly unchecked, and the cold values can be much lower still, as Si₃N₄'s was at 100 K.", "at_300_k_w_per_m_k": 0.575, "along_x_y_and_z_at_300_k_w_per_m_k": [0.544, 0.573, 0.609], "by_temperature_w_per_m_k": {"100 K": 0.356, "150 K": 0.447, "200 K": 0.506, "250 K": 0.546, "300 K": 0.575, "400 K": 0.613, "500 K": 0.634, "600 K": 0.647}}, "dielectric_response": {"method": "Perturbation theory in r²SCAN+rVV10 by our DFT code, on a shifted 2×2×2 mesh, with the ions' part from the harmonic modes at Γ. One soft mode can dominate that part in a cell.", "known_error": "These weren't themselves checked against measurements. In 356 oxide cells both constants were a median 2% above those of a method in VASP, whose static constant erred by about 25% against measured oxides. That one was 1.6 to 1.8 times too high for five of nine films with much La or Zr, and only 0.4 to 0.6 of the four highest measured constants, those of Nb₂O₅, SrTa₂O₆, LaLuO₃ and a bismuth borate.", "electronic_dielectric_constant": 3.62, "static_dielectric_constant": 12.0, "mean_born_charges_e": {"Ge": 3.31, "O": -1.9, "W": 5.13, "Zn": 2.23}}, "run_times": ["r²SCAN+rVV10 relaxation, perturbation theory with a field and Allen–Feldman sums in our DFT code (103 atoms): 860 s on 16 vCPUs (AMD EPYC)."]}